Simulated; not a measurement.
{"formula": "Sr2ScNbO6", "space_group": "P2_1/c", "property": "surface energy and band edges", "of": {"face": "(1 0 -1)", "termination": "O, with O at 0.08 Å and O at 0.97 Å beneath it as cut"}, "method": {"name": "r²SCAN on a slab, with HSE06 for the band edges that are marked so", "program": "dft", "known_error": "In our tests on ten faces, ionisation energies were on average 0.4 eV off in HSE06 and 0.8 in r²SCAN, and up to 1.1 and 1.7 too low (MgO), and seven faces' affinities 0.3 and 0.4 eV off on average, and up to 0.9 and 1.2; the surface energy is untested."}, "notes": ["The band edges are the crystal's own, and leave out the face's states in the gap.", "The cut breaks 13.1 Sr–O (2.54 to 2.77 Å), 4.4 Nb–O (1.99 Å) and 4.4 Sc–O (2.10 Å) bonds per nm², besides 2.2 Sr–O (3.18 Å) contacts, for the two new faces together.", "The slab is bare and stoichiometric. A learned potential (PET-OMat) chose its cut and starting positions, from which r²SCAN relaxed it, with its middle held. A reconstruction may have been missed.", "The remaining notes are on the crystal's structure and ground state.", "In a wide-gap oxide of Ti, V, Nb, Ta, Mo or W, the gap in r²SCAN is typically 0 to 15% below the measured edge of absorption, by our tests."], "caution": "Some of these results are doubtful; see the notes after them.", "values": {"surface_energy_J_per_m2": 1.33, "ionisation_energy_eV": 6.47, "electron_affinity_eV": 2.93, "ionisation_energy_hse06_eV": 7.19, "electron_affinity_hse06_eV": 2.61, "gap_at_face_eV": 3.18, "filled_surface_states_above_valence_top_eV": 0.36, "tensile_surface_stress_averaged_over_directions_N_per_m": 0.9, "outer_atoms_move_out_from_slab_middle_A": {"O": -0.34}}, "structure": {"cell": {"a": 5.702, "b": 5.706, "c": 9.861, "beta": 125.27}, "sites": [["Sr", "4e", 0.2541, 0.0212, 0.7499], ["Sc", "2a", 0, 0, 0], ["Nb", "2d", 0.5, 0, 0.5], ["O", "4e", 0.1962, 0.0102, 0.2567], ["O", "4e", 0.2613, 0.7166, 0.0313], ["O", "4e", 0.3163, 0.229, 0.032]], "relaxed_in": "r²SCAN", "starting_structure": "a calculated one from the Materials Project", "slab": {"atoms": 60, "thickness_A": 17.1, "surface_cell": {"a": 5.71, "b": 8.05, "gamma": 90.0}}}, "ground_state": {"method": "r²SCAN", "program": "dft", "energy_above_hull_meV_per_atom": 0, "magnetic_order": "none"}, "notes_on_the_results": {"notes": ["The surface stress isn't converged with thickness: a thinner slab gives 0.6 N/m."]}, "run_times": {"this_property": ["The learned potential PET-OMat, first guess at the structure, which DFT may not use (20 atoms): 7 s on 4 vCPUs (Intel Xeon).", "The learned potential PET-OMat, screening and relaxations of candidate slabs, 3 runs (at most 128 atoms): from 85 s (1 face) to 10 min (14 faces) on 16 vCPUs (Intel Xeon), summing to 14 min.", "r²SCAN relaxation in a fixed cell, 6 runs (cell with vacuum): from 23 s (40 atoms, 6 k-points, 6 steps) to 51 s (60 atoms, 9 k-points, 8 steps) on 16 vCPUs, summing to 3.3 min.", "r²SCAN single point, 8 runs (cell with vacuum): from 13 s (40 atoms, 9 k-points) to 58 s (60 atoms, 16 k-points) on 16 vCPUs, summing to 4.4 min.", "r²SCAN single point, 5 runs: from 14 s (20 atoms, 48 k-points) to 44 s (40 atoms, 6 k-points, cell with vacuum) on 4 vCPUs (Intel Xeon), summing to 2.2 min.", "r²SCAN single point with band energies, 3 runs (60 atoms, cell with vacuum): from 51 s (12 k-points, bands at 29 k-points) to 59 s (12 k-points, bands at 22 k-points) on 16 vCPUs (AMD EPYC), summing to 2.7 min.", "r²SCAN single point with band energies, 2 runs (20 atoms, bands at 1 k-point): 13 s (36 k-points) and 14 s (24 k-points) on 4 vCPUs (Intel Xeon).", "HSE06 single point with band energies (20 atoms, 24 k-points, bands at 3 k-points): 13 s on 16 vCPUs (AMD EPYC).", "HSE06 single point, 3 runs (40 atoms, cell with vacuum): from 45 s (9 k-points) to 1.8 min (6 k-points) on 16 vCPUs, summing to 4.2 min.", "Together these used 7.8 vCPU-hours.", "These runs were for 3 cuts of its faces together."]}}